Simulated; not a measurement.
{"formula": "TiSnO4", "space_group": "I4_1md", "property": "point defect", "of": {"defect": "Sn vacancy"}, "method": {"name": "r²SCAN supercell at one k-point, searched from several starting structures in PBEsol, corrected for its size, and set against HSE06's band edges", "program": "VASP 6.6.1, with our DFT code for the band edges and the permittivity, and pydefect 0.10.1 for the correction", "known_error": "This sort of defect wasn't checked systematically, but donors' levels deeper than 0.1 eV were 0.4 eV from measured ones on average, and anion vacancies' 0.6 eV; formation energies were 0.5 eV off for Schottky and Frenkel pairs, nearly all in halides, and a like calculation of neutral oxygen vacancies was 0.8 eV off."}, "notes": ["Charges from +2 to −4 were calculated, in a supercell of 96 atoms whose images lie 11.2 Å apart. There, at one mean-value k-point, away from Γ, VASP relaxed 61 defect structures with PBEsol, and then, with r²SCAN, the best at each charge that the defect held. A relaxation stops, often at its first step in the second functional, once it is predicted to gain under 4 meV more in the first or 8 meV in the second, and that gain is counted. One that runs out of steps may have up to 50 meV left. The size correction (after Kumagai and Oba) uses a static permittivity of 26 to 137 by axis.", "At a charge of −2 or above, the vacancy's holes can bond the anions around it in many ways. So further starting structures brought those anions together, or moved one towards the empty site. The most promising new structures, if any, were also relaxed in r²SCAN, and count where it finds them clearly lower. A still lower one isn't ruled out.", "The remaining notes are on the crystal's structure and ground state.", "The gap in r²SCAN is typically 20 to 30% too narrow, by our tests."], "caution": "Some of these results are doubtful; see the notes after them.", "values": {"host_band_gap_eV": 3.44, "stable_charges": [1, -4], "further_charges_may_be_stable": true, "transition_levels": [{"charges": "+1/-4", "above_valence_band_eV": 1.26, "below_conduction_band_eV": 2.17}], "formation_energy_with_fermi_level_at_valence_band_top_eV": {"+1": 5.09, "0": 6.46, "-1": 7.73, "-2": 9.52, "-4": 11.4}, "formation_energy_with_fermi_level_in_mid_gap_eV": 4.52, "growth_for_these_energies": {"favours_the_defect": "most", "chemical_potentials_from_elements_at_0_K_eV": {"Sn": -3.41}, "in_equilibrium_with": ["the phases into which the crystal would decompose, in its place", "O₂ gas at 1000 K and 1 bar", "solid SnO₂ from the Materials Project"]}, "opposite_growth": {"chemical_potentials_from_elements_at_0_K_eV": {"Sn": 0.0}, "in_equilibrium_with": ["the phases into which the crystal would decompose, in its place", "elemental Sn"], "adds_to_formation_energy_eV": 3.41}, "unpaired_electrons": {"+1": 1, "-4": 0}}, "structure": {"cell": {"a": 6.618, "c": 6.177}, "sites": [["Ti", "4a", 0, 0, 0], ["Sn", "4a", 0, 0, 0.4978], ["O", "8b", 0, 0.1932, 0.7589], ["O", "8b", 0, 0.1965, 0.2363]], "relaxed_in": "r²SCAN", "starting_structure": "a calculated one from the Alexandria database"}, "ground_state": {"method": "r²SCAN", "program": "our DFT code", "energy_above_hull_meV_per_atom": 49, "magnetic_order": "none"}, "notes_on_the_results": {"notes": ["Aligned by the mean electrostatic potential, HSE06's valence-band top lies 0.75 eV below r²SCAN's, and its conduction-band bottom 0.50 eV above r²SCAN's, whose gap is 2.18 eV with the supercell's settings. These values leave out spin–orbit coupling, which hardly changes the ground state's gap. Unless it is said below, a deep level stays put while those edges move, so its depth changes by that edge's shift.", "The level (+1/−4) takes more than one electron at once (negative U), and there the charge 0 lies 0.10 eV higher, −1 lies 0.12 eV higher, −2 lies 0.65 eV higher and −3 lies 0.43 eV higher with its hole self-trapped (and its self-interaction taken out).", "At a charge of −4, its 6 nearest O (at first 2.03 to 2.07 Å away) move about 0.1 Å outwards. At a charge of +1, with one unpaired electron and 72% of the atoms' spin on two O, one O atom nearby moves 2.0 Å, into the empty site, and then has 2 O at 1.36 Å.", "At a charge of −2 it or the atoms near it can rearrange, but the best such structure that was found misses being stable by 0.65 eV where it comes nearest: one O atom nearby moves 1.0 Å, and then has 1 O at 1.45 Å.", "These energies put the crystal 49 meV per atom above its competing phases of other formulas, so it is taken as level with them, which narrows the chemical potentials' range or fixes them.", "At a charge of +1 the defect can capture an electron from the conduction-band bottom, which frees 2.07 eV. Its luminescence isn't settled, since with the atoms held the charge of 0 didn't stay on the defect, so these numbers are only for information. The atoms then move, by 3.7 amu^½ Å in mass-weighted distance, and give 2.17 eV to phonons, which is more than that, so it gives off no light. Of that relaxation, 0.17 eV is the correction for the cell's size, mostly for the ions' polarisation beyond it. The motion and its forces are only those within the cell. By the forces that set off that motion, the phonons' mean energy is 9 meV, and so the Huang–Rhys factor is 241. The two states' parabolas cross 0.00 eV up, which is the classical barrier to capture without light. Any error in HSE06's gap passes into these energies. This capture is at the level (+1/0), 1.37 eV above the valence-band top and 2.07 eV below the conduction-band bottom. That isn't among the levels above, since the state at a charge of 0 misses being stable by 0.10 eV where it comes nearest. In that state, with two unpaired electrons and 76% of the atoms' spin on two O, one O atom nearby moves 1.7 Å, and then has 1 O at 1.27 Å.", "These further numbers aren't settled. A state at a charge of +2 isn't counted, since this method can't put a further, loosely held hole on the same footing as the trapped first one. If it is counted, then by r²SCAN's own states, at +2, +1, 0, −1, −2 and −4, without the trapped one, (+2/+1) lies 0.07 eV above the valence-band top.", "With the Fermi level at the valence-band top, Ti on Sn's site and a distant vacancy of Ti together cost 1.2 eV less, so there this vacancy may turn into such a pair.", "With the Fermi level at the valence-band top, the formation energy is 10.56 eV at a charge of −3. By these runs that charge is never stable.", "O₂ is taken as no richer than at 1000 K and 1 bar, and all else is at 0 K. With the Fermi level less than 0.59 eV below the conduction-band bottom its energy is below zero, so it would form until it had pushed the Fermi level back.", "The size correction reaches 1.7 eV, so the energy at a charge of −4 is less sure. Each charge's spin was chosen at a k-point that splits degenerate levels, and in PBEsol unless another came close there, so a higher one may be the true one. Only the nearest neighbours are listed, so longer bonds may be left out. In such a compound of Ti, HSE06's gap may be too wide as well as too narrow, and the levels' depths err with it. The edges' error also passes into the formation energies of charged states, and of those with a shallow or localised carrier.", "The remaining notes are on the crystal's structure and ground state.", "Another structure of this formula, one from the Materials Project in space group Cmmm, lies 24 meV per atom below the crystal."]}, "run_times": {"this_property": ["Our DFT code, r²SCAN single point (12 atoms, 4×4×4 k-mesh): 8 s on 4 vCPUs (AMD EPYC).", "Our DFT code, HSE06 single point (12 atoms, 4×4×4 k-mesh): 14 s on 16 vCPUs (AMD EPYC).", "Our DFT code, r²SCAN single point with band energies (12 atoms, 5×5×5 k-mesh, bands at 4 k-points): 9 s on 4 vCPUs (AMD EPYC).", "Our DFT code, r²SCAN DFPT Γ-point phonons, permittivity and Born charges with their ground state (12 atoms, 5×5×5 k-mesh, further k-points of its own for the field's response): 26 s on 16 vCPUs (AMD EPYC).", "Our DFT code, r²SCAN DFPT Γ-point phonons with their ground state (12 atoms, 8×8×8 k-mesh): 53 s on 16 vCPUs (AMD EPYC).", "pydefect, finite-size charge corrections, 60 runs: 2 to 6 s each on 4 vCPUs, summing to 2.9 min.", "Its runs, timed or not, include those on the perfect crystal, and any on an element, but not those behind its hull of competing phases."]}}